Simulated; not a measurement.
{"formula": "K4Br3Cl", "space_group": "Cmmm", "property": "refractive index and optical absorption", "method": {"name": "r²SCAN+rVV10 by independent particles, moved to HSE06's gap, without excitons, local fields, phonons or spin–orbit coupling", "program": "dft", "known_error": "In our tests on 54 crystals with direct gaps over 1.2 eV, it missed the refractive index measured below the gap by 3% on average, while Abbe numbers were about a quarter too high, and absorption near the edge was often only half the measured."}, "notes": ["The onsets rest on HSE06's gap, which is too narrow in such halides, and leave out excitons, which lower a real edge and so take back part of that error. In our tests on five, that gap lay from 1.5 eV under the measured edge of absorption to 0.3 above it.", "The remaining notes are on the crystal's structure and ground state.", "The gap of a halide in r²SCAN+rVV10 is typically 25 to 35% too narrow, by our tests."], "caution": "Some of these results are doubtful; see the notes after them.", "values": {"refractive_index_at_long_wavelengths": 1.6, "electronic_permittivity": 2.55, "refractive_index_at_589_nm": 1.62, "birefringence_at_long_wavelengths": 0.001, "birefringence_at_589_nm": 0.001, "abbe_number": 41, "onset_of_direct_absorption_at_1_per_μm_eV": 5.8, "onset_above_band_gap_eV": 0.04, "onset_of_direct_absorption_at_10_per_μm_eV": 6.62, "direct_absorption_at_589_nm_per_μm": 0, "efficiency_of_an_ideal_solar_cell_0.5_μm_thick_by_direct_absorption_percent": 0.0}, "structure": {"cell": {"a": 9.148, "b": 12.932, "c": 4.571}, "sites": [["K", "4g", 0.2418, 0, 0], ["K", "4j", 0, 0.2458, 0.5], ["Br", "2c", 0.5, 0, 0.5], ["Br", "4e", 0.25, 0.25, 0], ["Cl", "2d", 0, 0, 0.5]], "relaxed_in": "r²SCAN+rVV10", "starting_structure": "a calculated one from the Alexandria database"}, "ground_state": {"method": "r²SCAN+rVV10", "program": "dft", "energy_above_hull_meV_per_atom": 4, "magnetic_order": "none"}, "notes_on_the_results": {"notes": ["Every transition is moved up by 0.65 eV, which makes the least direct gap 5.75 eV, as in HSE06. That is also its band gap.", "The transition across r²SCAN+rVV10's least direct gap, at Γ, is allowed: its Kane energy 2|p|²/m is 4.09 eV, as a mean over polarisations (0.00 along a, 6.4 along b and 5.9 along c). That is summed over the 2 transitions within about 0.03 eV of the lowest. Another strong transition lies only 0.06 eV higher, and isn't counted.", "The polarisations' onsets lie close together: their spread, from where one reaches 1 per μm to where all do, is 0.06 eV.", "Up to 13 eV, the mean ε₂, smoothed by 0.1 eV, has peaks of 4.3 at 8.4 eV and 4.7 at 10.9 eV.", "Spin–orbit coupling, which is left out, narrows the least direct gap by 0.15 eV, and may move the onsets by as much."]}, "run_times": {"this_property": ["HSE06 single point (8 atoms, 16 k-points): 7 s on 16 vCPUs (AMD EPYC).", "r²SCAN+rVV10 single point with independent-particle optics (8 atoms, 54 k-points, 79 bands, k·p interpolation between the k-points): 25 s on 4 vCPUs (Intel Xeon).", "r²SCAN+rVV10 single point with independent-particle optics (8 atoms, 54 k-points, 1 k-point for the optics, 26 empty bands): 17 s on 4 vCPUs (Intel Xeon).", "Together these used 4.7 vCPU-minutes."]}}